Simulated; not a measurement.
{"material": "amorphous As₂₆In₁₇Se₅₇", "nominal_atomic_percent": {"As": 26.0, "In": 17.0, "Se": 57.0}, "how_its_cells_were_made": "A learned potential (a NEP) cooled 6 melts of about 100 atoms (starting temperature 1200 K) at 0.7 K/ps, under 0.3 GPa, and another, PET-MAD, annealed them. VASP, in r²SCAN+rVV10 without spin, then relaxed each glass's atoms and volume at 0 K. The melts were cooled under a load, which was chosen to bring six trial glasses near their measured densities. So fast a quench leaves more disorder than a real glass has, and the composition may really crystallise or unmix.", "cell": "Number 1 of 6. One cell's values scatter about the glass's.", "atoms_in_the_cell": {"As": 25, "In": 17, "Se": 56}, "structure": {"method": "A learned potential's quench, last relaxed in r²SCAN+rVV10 by our DFT code.", "cubic_cell_side_angstrom": 13.926, "positions_angstrom": {"As": [[11.21, 12.52, 3.71], [8.01, 0.89, 5.19], [6.98, 1.96, 12.38], [0.8, 8.33, 11.78], [0.61, 1.02, 10.11], [5.91, 4.37, 5.24], [6.8, 2.56, 3.79], [5.5, 7.12, 7.76], [10.67, 3.79, 7.22], [5.5, 12.46, 3.52], [8.99, 3.72, 3.46], [0.18, 10.09, 6.85], [9.0, 8.38, 12.87], [3.49, 1.96, 0.14], [6.09, 6.03, 2.43], [9.02, 4.9, 13.88], [4.09, 3.13, 6.49], [3.77, 10.38, 6.95], [12.46, 10.34, 3.29], [3.7, 8.4, 0.21], [0.02, 2.49, 13.73], [10.53, 0.21, 13.08], [8.08, 0.81, 9.32], [9.52, 10.1, 0.68], [1.21, 8.83, 0.32]], "In": [[13.79, 11.81, 13.91], [2.04, 5.04, 1.3], [12.79, 6.82, 7.24], [2.17, 2.04, 3.76], [2.1, 11.58, 10.2], [6.53, 4.24, 9.17], [7.95, 9.0, 9.19], [6.6, 8.91, 5.02], [2.13, 13.69, 6.83], [3.9, 11.98, 0.28], [12.43, 5.58, 0.21], [10.32, 10.27, 6.63], [5.76, 7.48, 11.52], [12.57, 4.63, 10.21], [4.3, 0.96, 10.05], [0.26, 3.39, 6.85], [9.88, 11.6, 10.75]], "Se": [[2.25, 0.11, 11.69], [11.53, 12.53, 6.07], [12.22, 2.39, 8.5], [3.99, 3.41, 2.06], [9.09, 11.32, 3.71], [8.5, 11.57, 8.57], [2.36, 11.41, 5.31], [8.66, 2.78, 10.59], [10.16, 9.0, 10.82], [7.86, 13.44, 3.14], [1.76, 11.61, 1.73], [2.33, 4.34, 5.28], [6.18, 11.42, 5.59], [0.21, 13.01, 8.71], [11.52, 13.57, 10.99], [12.29, 13.86, 0.69], [10.24, 6.32, 1.42], [8.97, 12.08, 13.28], [6.13, 1.71, 8.14], [4.12, 0.98, 5.26], [5.6, 10.74, 1.94], [3.55, 6.67, 12.48], [8.56, 8.25, 6.72], [4.21, 8.0, 5.85], [7.5, 7.91, 2.83], [6.68, 5.61, 0.1], [12.15, 4.78, 5.52], [0.33, 8.15, 5.49], [0.35, 7.05, 1.65], [12.76, 7.01, 11.9], [5.09, 3.13, 11.5], [5.26, 9.03, 9.3], [9.14, 2.84, 1.22], [3.75, 10.57, 12.05], [0.62, 5.46, 8.69], [1.57, 4.12, 12.82], [1.92, 9.4, 8.48], [10.13, 1.87, 4.58], [5.29, 0.31, 0.42], [13.73, 10.64, 11.56], [0.25, 1.1, 5.33], [7.72, 6.32, 10.38], [6.78, 13.75, 11.18], [1.66, 0.95, 1.36], [12.19, 9.23, 8.3], [10.63, 5.73, 8.72], [10.73, 9.0, 4.19], [11.96, 9.89, 0.9], [2.22, 2.16, 8.69], [7.69, 4.77, 6.75], [4.14, 5.42, 8.68], [6.92, 9.54, 12.62], [3.81, 7.02, 2.3], [11.76, 3.52, 12.43], [13.44, 3.64, 1.87], [4.01, 12.64, 8.59]]}}, "density": {"method": "The volume that VASP's r²SCAN+rVV10 gave after the learned potential's quench.", "known_error": "It was about 4% under the measured density in 32 chalcogenide glasses and films.", "g_per_cm3": 5.07}, "thermal_conductivity": {"method": "Calculated by the harmonic theory of Allen and Feldman, in r²SCAN+rVV10 without spin, by our plane-wave PAW DFT code. That relaxed the cell's atoms again at its volume, to 0.003 eV/Å, and found its force constants by perturbation theory, at 300 eV and Γ. They were interpolated to 4×4×4 wavevectors, with the long-ranged forces of the Born charges. A mode's diffusivity sums its couplings to the others by the heat flux, and we gave that sum's delta function a Gaussian's standard deviation of 0.42 meV, which is four spacings of the lower half of the modes. The modes have Bose–Einstein statistics, and the structure is frozen at every temperature. Anharmonicity, the long free paths of sound waves, any electrons' heat and a film's interfaces are left out.", "known_error": "It usually reads low, and it failed its check on changes. For about 35 chalcogenide glasses and films at room temperature, it gave a median of about 0.75 of the measured value, and 0.6 to 1.15 for eight in ten. Most bulk selenides read about 0.7, as did Ge₂Sb₂Te₅, the best-measured film, while one laboratory's films and two Te-rich glasses mostly read high. It followed the changes among bulk Ge–Ga–Se glasses, but among like tellurides it did worse than assuming none. Other temperatures are unchecked, and many such glasses soften or crystallise below 600 K.", "at_300_k_w_per_m_k": 0.188, "along_x_y_and_z_at_300_k_w_per_m_k": [0.182, 0.208, 0.174], "by_temperature_w_per_m_k": {"100 K": 0.166, "150 K": 0.178, "200 K": 0.184, "250 K": 0.186, "300 K": 0.188, "400 K": 0.189, "500 K": 0.19, "600 K": 0.19}}, "dielectric_response": {"method": "Perturbation theory in r²SCAN+rVV10 by our DFT code, on one shifted k-point, with the ions' part from the harmonic modes at Γ. One soft mode can dominate that part in a cell.", "known_error": "These weren't checked against measurements, and defect levels in a quenched cell's gap can inflate them. In 99 chalcogenide cells the electronic constant was a median 6% above that of a method in VASP, and the static one 9%. In this cell, the program warned that the k-points may be too few for this response.", "electronic_dielectric_constant": 9.24, "static_dielectric_constant": 19.3, "mean_born_charges_e": {"As": 1.77, "In": 3.12, "Se": -1.74}}, "run_times": ["r²SCAN+rVV10 relaxation, perturbation theory with a field and Allen–Feldman sums in our DFT code (98 atoms): 1,063 s on 16 vCPUs (AMD EPYC)."]}